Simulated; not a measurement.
{"formula": "Sc4Pd2Zn", "space_group": "R-3m", "property": "optical response and colour of a metal", "method": {"name": "r²SCAN", "program": "dft", "known_error": "In our tests on 21 metals, its reflectance near 633 nm missed the measured one by 4 percentage points in the median, but by 19 to 28 in copper, TiN and AuAl₂, and in an earlier test by 38 in VN."}, "notes": ["The spectrum is that of independent particles, without local fields or spin–orbit coupling. The free electrons' damping isn't calculated, but taken as 0.1 eV. The transitions between bands are smeared by 0.1 eV, and their lifetimes, which would smooth peaks and dips, are left out.", "A reflectance is a flat surface's at normal incidence, and the colour is that of its mirror reflection in daylight. They and ε are means over polarisations. The film is free-standing and has that mean ε, and the sunlight is AM1.5G. The sphere is far smaller than the wavelength, and a value for a range is a mean over photon energy. The dip is the lowest clear local minimum from 390 to 750 nm, and its place is only rough.", "The lowest plasmon is taken as the first energy at which ε₁ rises through zero with an ε₂ under 2, or under 5 if that zero is sharp. The strongest peak of energy loss can lie far higher. Over 8 eV ε₁ often grazes zero, so the plasmon can be many eV wide, and another zero could have counted. Its energy hasn't been tested against measurement."], "values": {"unscreened_plasma_energy_of_free_electrons_eV": 3.05, "least_unscreened_plasma_energy_over_polarisations_eV": 2.98, "polarisation_of_plasmon_and_onset": "none, as they are those of the mean ε", "lowest_plasmon_eV": 12.38, "interband_onset_eV": null, "reflectance_percent": {"450 nm": 33, "550 nm": 41, "633 nm": 48, "650 nm": 51}, "permittivity_at_633_nm": {"ε1": -2.9, "ε2": 8.9}, "dip_in_reflectance": {"wavelength_nm": 460, "reflectance_percent": 33}, "interband_ε2": {"0.5 eV": 97, "0.75 eV": 57, "1 eV": 35, "1.25 eV": 21, "1.5 eV": 13, "2 eV": 8.8, "3 eV": 7.8, "5 eV": 6.2}, "plasmonic_quality_−ε1/ε2_at_633_nm": 0.32, "colour_CIELAB": {"L*": 71, "a*": 3, "b*": 11, "C*": 11}, "sunlight_absorbed_by_an_opaque_piece_percent": 43, "daylight_through_a_10_nm_film_percent": 46, "width_of_hyperbolic_range_eV": 0.0, "absorption_of_a_small_sphere_in_water_um2_per_um3": {"400 to 700 nm": 25, "700 to 1350 nm": 7.3}, "mean_interband_ε2_from_800_to_2500_nm": 40}, "structure": {"cell": {"a": 4.644, "c": 22.355}, "sites": [["Sc", "6c", 0, 0, 0.1282], ["Sc", "6c", 0, 0, 0.3799], ["Pd", "6c", 0, 0, 0.2528], ["Zn", "3a", 0, 0, 0]], "relaxed_in": "r²SCAN", "starting_structure": "a calculated one from the Alexandria database"}, "ground_state": {"method": "r²SCAN", "program": "dft", "energy_above_hull_meV_per_atom": 83, "magnetic_order": "none"}, "notes_on_the_results": {"notes": ["The free electrons' plasma energy is 3.05 eV (3.0 across c and 3.2 along c). The mean ε₁ first rises through zero at 2.35 eV, but with an ε₂ of 8.0 that is too damped to count as a plasmon. The lowest zero that is sharp, or has little loss, is the plasmon at 12.38 eV.", "Up to 8 eV, the mean ε₂ of the transitions between bands has local peaks of 10 at 3.9 eV and 11 at 5.7 eV. It is already over 1 at 0.3 eV, the lowest energy that is looked at, so no onset is given. A clear window, in which it stays under 1 just above the plasmon, is looked for only where the plasmon lies under 5 eV.", "Between 0.5 and 5 eV, a small sphere of it in water absorbs with its most prominent peak at 4.79 eV, where its cross-section for each volume is 59 μm² per μm³ and ε is 0.08 + 6.7i. The sphere's plasmon needs ε₁ near −3.5 and a small ε₂.", "From 4.22 eV to 4.65 eV, ε₁ is negative for one polarisation and positive for another, and that is the widest of several such stretches. But to count as hyperbolic it has to be larger in size than ε₂ in both, and no such range is 0.05 eV wide. Within that stretch it comes nearest at 4.52 eV, where ε is −0.35 + 7.8i across c and 0.34 + 7.7i along c."]}, "run_times": {"this_property": ["r²SCAN single point with independent-particle optics (7 atoms, 500 k-points, 118 bands, k·p interpolation between the k-points): 55 s on 4 vCPUs (AMD EPYC)."]}}